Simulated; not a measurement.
{"formula": "Mg2ZnAl", "space_group": "Cm", "property": "orbital make-up of the electronic states", "method": {"name": "r²SCAN, with Löwdin's projections of the states", "program": "our DFT code", "known_error": "In our tests on 61 crystals, our DFT code and VASP agreed within 0.05 eV on a centre and 1 point on a share nine times in ten, but another choice of orbitals often changes a share by 10 to 60% of itself, and typically moves a centre by 0.1 eV, or by 0.3 for an early metal's d and 0.7 for a metal's p."}, "notes": ["Our DFT code projects the states on free atoms' orbitals, made orthogonal by Löwdin's method, and our own script averages over energy, so counts and shares are approximate.", "A shell's centre is the mean energy of the middle 80% of its filled states, over all its element's atoms, and its marks are the means around their 10% and 90% points. Its count includes its share of the bonds, so a formally empty shell has one too.", "In our tests against measurement (in arXiv:1505.05245 and arXiv:2007.11150), r²SCAN put the d states of Zn and Cd 1.6 to 3.2 eV too high.", "Energies are from the Fermi level, and states are counted down to −17 eV. A shell may have gaps between its marks, so its centre is a mean and needn't be a level. Weight in a distant band can pull a mark far out, and the centre too.", "Densities of states are of both spins, and are converged to about 5%, except beside narrow peaks and in dips. Those at the Fermi level are averaged over about 0.1 eV, so beside a steep edge they take in its tail."], "caution": "Some of these results are doubtful; see the notes after them.", "values": {"filled_shells": {"Zn 3d": {"electrons_per_atom": 10.0, "centre_eV": -7.71, "lower_mark_eV": -7.9, "upper_mark_eV": -7.5}, "Al 3p": {"electrons_per_atom": 3.2, "centre_eV": -3.28, "lower_mark_eV": -6.8, "upper_mark_eV": -0.8}}, "states_at_the_fermi_level_per_eV_per_atom": 0.37, "mean_states_per_eV_per_atom_in_ranges_from_the_fermi_level": {"−1.5 to 0 eV": 0.34, "−0.3 to 0 eV": 0.36, "0 to 0.3 eV": 0.37, "0 to 1.5 eV": 0.38}, "shares_at_the_fermi_level_percent": {"Al 3p": 29, "Zn 3d": 1, "the rest": 71}, "states_at_the_fermi_level_per_eV_per_atom_of_its_element": {"Zn 3d": 0.009, "Al 3p": 0.42}}, "structure": {"cell": {"a": 10.497, "b": 3.026, "c": 4.978, "beta": 110.46}, "sites": [["Mg", "2a", 0, 0, 0], ["Mg", "2a", 0.2184, 0, 0.6384], ["Zn", "2a", 0.4698, 0, 0.4912], ["Al", "2a", 0.7597, 0, 0.1658]], "relaxed_in": "r²SCAN", "starting_structure": "a calculated one from the Alexandria database"}, "ground_state": {"method": "r²SCAN", "program": "our DFT code", "energy_above_hull_meV_per_atom": 81, "magnetic_order": "none"}, "notes_on_the_results": {"notes": ["Within 1.5 eV of the Fermi level the density of states, per eV and atom and averaged over about 0.1 eV, is highest (0.40) at +0.75 eV. Within 1.5 eV of the Fermi level it is lowest (0.29) at −0.60 eV.", "The rest of the states lies in shells that aren't named, such as most elements' outer s, or in no orbital, as between the atoms. At the Fermi level it is so large that the named shells are a poor description. Most metals' empty p shells aren't projected on, so their neighbours' counts and shares take in part of that weight.", "The remaining notes are on the crystal's structure and ground state.", "Another structure of this formula, one from Alexandria in space group Pm, lies 36 meV per atom below the crystal."]}, "run_times": {"this_property": ["Our DFT code, r²SCAN single point with density of states (4 atoms, 1,152 k-points, 7,406-point k-mesh for the density of states): 38 s on 16 vCPUs (Intel Xeon)."]}}